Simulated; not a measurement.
{"formula": "Sr4PSe2", "space_group": "Cmcm", "property": "a calculation that gave no result", "of": {"calculation": "magnetocrystalline anisotropy", "settings": {"functional": "r2SCAN", "self-consistent": false}}, "method": {"name": "magnetocrystalline anisotropy, for the crystal as relaxed in r²SCAN+rVV10", "program": "dft"}, "notes": ["The remaining notes are on the crystal's structure and ground state.", "r²SCAN+rVV10 can give a metal moments that are too large, or that the real one lacks, and can choose the wrong order."], "caution": "The crystal's structure or ground state is in some doubt; see the notes after the results.", "structure": {"cell": {"a": 4.337, "b": 14.225, "c": 14.653}, "sites": [["Sr", "4a", 0, 0, 0], ["Sr", "4c", 0, 0.4593, 0.25], ["Sr", "8f", 0, 0.2772, 0.6308], ["P", "4c", 0, 0.114, 0.25], ["Se", "8f", 0, 0.3646, 0.059]], "relaxed_in": "r²SCAN+rVV10", "starting_structure": "a calculated one from the Alexandria database"}, "ground_state": {"method": "r²SCAN+rVV10", "program": "dft", "energy_above_hull_meV_per_atom": 97, "magnetic_order": "ferromagnetic", "kind_of_order_is_decided_in_this_method": false}, "notes_on_the_results": {"notes": ["The anisotropy is not settled, since the spins' response to spin–orbit coupling could not be solved.", "The remaining notes are on the crystal's structure and ground state.", "The magnetic order is undecided, since a rougher run with opposed spins, which are slight within the atomic spheres, ended near or below parallel spins and wasn't followed up."]}, "run_times": {"this_calculation": ["r²SCAN single point with force-theorem magnetic anisotropy, stopped by an error (14 atoms, 96 k-points, spin-polarised): 2.4 min on 16 vCPUs (Intel Xeon)."]}}